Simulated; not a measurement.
{"series": "Permittivity and gap: perovskite ATiO₃, as a (001) film at −1% biaxial strain", "what_changes": "A", "about": "These values are gathered from the members' own records, and the series may have further members that aren't given here. A pair of members is compared in the methods that have both. The methods disagree on it if two put it in opposite orders, each by more than any stated margin, and it's otherwise too close to tell if one is within that margin. Signs are counted likewise. A percentage is null where the mean size is within the margin. Agreement between methods doesn't show that they're right.", "quantities": [{"quantity": "1000 over the static permittivity normal to the film", "methods_and_checks": [{"for": ["Ba", "Pb"], "about": "DFT in VASP at 0 K, in small ordered cells, from structures that the learned potential PET-MAD proposed. Each functional has its own relaxations. A ferroelectric cell's permittivity is that of one frozen domain. So a dopant or strain that makes it more polar can lower it here, and yet raise it at room temperature, by bringing the Curie point nearer. No such permittivity has a check against measurements. Of the checks against measurements that bear on such cells, r²SCAN+rVV10 passed 2 and missed 3, as the members' records say."}, {"for": ["Ca"], "about": "DFT in VASP at 0 K, in small ordered cells, from structures that the learned potential PET-MAD proposed. Each functional has its own relaxations. A ferroelectric cell's permittivity is that of one frozen domain. So a dopant or strain that makes it more polar can lower it here, and yet raise it at room temperature, by bringing the Curie point nearer. No such permittivity has a check against measurements. Of the checks against measurements that bear on such cells, r²SCAN+rVV10 passed 2 and missed 3, as the members' records say. Undoped CaTiO₃'s permittivity in r²SCAN+rVV10 is about 290 to 590 along its axes, against a measured 170 at room temperature (quoted by Železný and others)."}, {"for": ["Sr"], "about": "DFT in VASP at 0 K, in small ordered cells, from structures that the learned potential PET-MAD proposed. Each functional has its own relaxations. A ferroelectric cell's permittivity is that of one frozen domain. So a dopant or strain that makes it more polar can lower it here, and yet raise it at room temperature, by bringing the Curie point nearer. No such permittivity has a check against measurements. Of the checks against measurements that bear on such cells, r²SCAN+rVV10 passed 2 and missed 3, as the members' records say. Undoped SrTiO₃ is slightly ferroelectric here in r²SCAN+rVV10 and PBEsol, but not in the LDA, so a change that undoes this can raise its permittivity. The real crystal isn't polar even when cold, because of its ions' quantum motion, which is left out here."}], "members": [{"member": "Ba", "note": "By formal charges, its ions' shifts give a polarisation in µC/cm² of 23.3 in r²SCAN+rVV10, 22.6 in PBEsol and 17.7 in the LDA. Its own record lists a doubt.", "r²SCAN+rVV10": 34.5, "PBEsol": 31.2, "LDA": 28.5}, {"member": "Ca", "note": "By formal charges, its ions' shifts give a polarisation in µC/cm² of 6.5 in r²SCAN+rVV10, 9.4 in PBEsol and 0 in the LDA. Its own record lists a doubt.", "r²SCAN+rVV10": 3.6, "PBEsol": 7.3, "LDA": 1.6}, {"member": "Pb", "note": "By formal charges, its ions' shifts give a polarisation in µC/cm² of 49.9 in r²SCAN+rVV10, 44.5 in PBEsol and 47.2 in the LDA. Its own record lists a doubt.", "r²SCAN+rVV10": 33.5, "PBEsol": 5.8, "LDA": 28.1}, {"member": "Sr", "note": "By formal charges, its ions' shifts give a polarisation in µC/cm² of 10.7 in r²SCAN+rVV10, 11.6 in PBEsol and 3.9 in the LDA. Its own record lists a doubt.", "r²SCAN+rVV10": 9.1, "PBEsol": 10.2, "LDA": 1.4}], "agreement": {"margin": 0.4, "all methods": {"on_each_member's_sign": {"agree": 4, "disagree": 0}, "on_each_pair's_order": {"agree": 2, "disagree": 2, "too_close_to_tell": 2}}, "PBEsol against r²SCAN+rVV10": {"on_each_member's_sign": {"agree": 4, "disagree": 0}, "on_each_pair's_order": {"agree": 4, "disagree": 2}, "mean_difference": -6.55, "mean_absolute_difference_as_percent_of_the_mean_size": 44.4, "mean_absolute_difference_in_changes_between_members_as_percent_of_their_mean_size": 84.2}, "LDA against r²SCAN+rVV10": {"on_each_member's_sign": {"agree": 4, "disagree": 0}, "on_each_pair's_order": {"agree": 4, "disagree": 0, "too_close_to_tell": 2}, "mean_difference": -5.27, "mean_absolute_difference_as_percent_of_the_mean_size": 26.1, "mean_absolute_difference_in_changes_between_members_as_percent_of_their_mean_size": 15.1}}}, {"quantity": "1000 over the mean static permittivity", "methods_and_checks": [{"for": ["Ba", "Pb"], "about": "DFT in VASP at 0 K, in small ordered cells, from structures that the learned potential PET-MAD proposed. Each functional has its own relaxations. A ferroelectric cell's permittivity is that of one frozen domain. So a dopant or strain that makes it more polar can lower it here, and yet raise it at room temperature, by bringing the Curie point nearer. No such permittivity has a check against measurements. Of the checks against measurements that bear on such cells, r²SCAN+rVV10 passed 2 and missed 3, as the members' records say."}, {"for": ["Ca"], "about": "DFT in VASP at 0 K, in small ordered cells, from structures that the learned potential PET-MAD proposed. Each functional has its own relaxations. A ferroelectric cell's permittivity is that of one frozen domain. So a dopant or strain that makes it more polar can lower it here, and yet raise it at room temperature, by bringing the Curie point nearer. No such permittivity has a check against measurements. Of the checks against measurements that bear on such cells, r²SCAN+rVV10 passed 2 and missed 3, as the members' records say. Undoped CaTiO₃'s permittivity in r²SCAN+rVV10 is about 290 to 590 along its axes, against a measured 170 at room temperature (quoted by Železný and others)."}, {"for": ["Sr"], "about": "DFT in VASP at 0 K, in small ordered cells, from structures that the learned potential PET-MAD proposed. Each functional has its own relaxations. A ferroelectric cell's permittivity is that of one frozen domain. So a dopant or strain that makes it more polar can lower it here, and yet raise it at room temperature, by bringing the Curie point nearer. No such permittivity has a check against measurements. Of the checks against measurements that bear on such cells, r²SCAN+rVV10 passed 2 and missed 3, as the members' records say. Undoped SrTiO₃ is slightly ferroelectric here in r²SCAN+rVV10 and PBEsol, but not in the LDA, so a change that undoes this can raise its permittivity. The real crystal isn't polar even when cold, because of its ions' quantum motion, which is left out here."}], "members": [{"member": "Ba", "note": "By formal charges, its ions' shifts give a polarisation in µC/cm² of 23.3 in r²SCAN+rVV10, 22.6 in PBEsol and 17.7 in the LDA. Its own record lists a doubt.", "r²SCAN+rVV10": 12.0, "PBEsol": 9.4, "LDA": 1.7}, {"member": "Ca", "note": "By formal charges, its ions' shifts give a polarisation in µC/cm² of 6.5 in r²SCAN+rVV10, 9.4 in PBEsol and 0 in the LDA. Its own record lists a doubt.", "r²SCAN+rVV10": 5.7, "PBEsol": 7.4, "LDA": 3.7}, {"member": "Pb", "note": "By formal charges, its ions' shifts give a polarisation in µC/cm² of 49.9 in r²SCAN+rVV10, 44.5 in PBEsol and 47.2 in the LDA. Its own record lists a doubt.", "r²SCAN+rVV10": 3.5, "PBEsol": 4.5, "LDA": 4.4}, {"member": "Sr", "note": "By formal charges, its ions' shifts give a polarisation in µC/cm² of 10.7 in r²SCAN+rVV10, 11.6 in PBEsol and 3.9 in the LDA. Its own record lists a doubt.", "r²SCAN+rVV10": 5.2, "PBEsol": 3.4, "LDA": 2.7}], "agreement": {"margin": 0.3, "all methods": {"on_each_member's_sign": {"agree": 4, "disagree": 0}, "on_each_pair's_order": {"agree": 1, "disagree": 5}}, "PBEsol against r²SCAN+rVV10": {"on_each_member's_sign": {"agree": 4, "disagree": 0}, "on_each_pair's_order": {"agree": 5, "disagree": 1}, "mean_difference": -0.425, "mean_absolute_difference_as_percent_of_the_mean_size": 26.9, "mean_absolute_difference_in_changes_between_members_as_percent_of_their_mean_size": 60.4}, "LDA against r²SCAN+rVV10": {"on_each_member's_sign": {"agree": 4, "disagree": 0}, "on_each_pair's_order": {"agree": 1, "disagree": 5}, "mean_difference": -3.48, "mean_absolute_difference_as_percent_of_the_mean_size": 59.5, "mean_absolute_difference_in_changes_between_members_as_percent_of_their_mean_size": 131.2}}}, {"quantity": "the permittivity between fields of ±1 MV/cm normal to the film", "methods_and_checks": ["DFT in VASP at 0 K, in small ordered cells, from structures that the learned potential PET-MAD proposed. Each functional has its own relaxations. Of the checks against measurements that bear on such cells, r²SCAN+rVV10 passed none and missed 1, as the members' records say."], "members": [{"member": "Ba", "note": "Its own record lists a doubt.", "r²SCAN+rVV10": 29.1, "PBEsol": 32.4, "LDA": 35.2}, {"member": "Ca", "note": "The field switches it in r²SCAN+rVV10 and PBEsol. Its own record lists a doubt.", "r²SCAN+rVV10": 237.0, "PBEsol": 258.0, "LDA": 191.0}, {"member": "Pb", "note": "Its own record lists a doubt.", "r²SCAN+rVV10": 29.8, "PBEsol": 206.0, "LDA": 35.6}, {"member": "Sr", "note": "The field switches it in every functional. Its own record lists a doubt.", "r²SCAN+rVV10": 273.0, "PBEsol": 281.0, "LDA": 223.0}], "agreement": {"margin": 6.7, "all methods": {"on_each_member's_sign": {"agree": 4, "disagree": 0}, "on_each_pair's_order": {"agree": 5, "disagree": 0, "too_close_to_tell": 1}}, "PBEsol against r²SCAN+rVV10": {"on_each_member's_sign": {"agree": 4, "disagree": 0}, "on_each_pair's_order": {"agree": 5, "disagree": 0, "too_close_to_tell": 1}, "mean_difference": 52.1, "mean_absolute_difference_as_percent_of_the_mean_size": 36.6, "mean_absolute_difference_in_changes_between_members_as_percent_of_their_mean_size": 56.6}, "LDA against r²SCAN+rVV10": {"on_each_member's_sign": {"agree": 4, "disagree": 0}, "on_each_pair's_order": {"agree": 5, "disagree": 0, "too_close_to_tell": 1}, "mean_difference": -21.0, "mean_absolute_difference_as_percent_of_the_mean_size": 19.0, "mean_absolute_difference_in_changes_between_members_as_percent_of_their_mean_size": 23.4}}}, {"quantity": "the gap, in eV", "methods_and_checks": ["DFT in VASP at 0 K, in small ordered cells, from structures that the learned potential PET-MAD proposed. Each functional has its own relaxations, but for the hybrids and any G₀W₀, which are on the r²SCAN+rVV10 structures. Of the checks against measurements that bear on such cells, HSE06 passed 1 and missed none, as the members' records say."], "members": [{"member": "Ba", "note": "Its own record lists a doubt.", "r²SCAN+rVV10": 2.46, "PBEsol": 2.03, "LDA": 1.84, "HSE06": 3.57, "dielectric-dependent hybrid": 3.57, "G₀W₀": 4.0}, {"member": "Ca", "note": "Its own record lists a doubt.", "r²SCAN+rVV10": 2.91, "PBEsol": 2.53, "LDA": 2.43, "HSE06": 4.05, "dielectric-dependent hybrid": 3.96}, {"member": "Pb", "note": "Its own record lists a doubt.", "r²SCAN+rVV10": 2.04, "PBEsol": 2.1, "LDA": 1.54, "HSE06": 2.94, "dielectric-dependent hybrid": 2.77}, {"member": "Sr", "note": "Its own record lists a doubt.", "r²SCAN+rVV10": 2.47, "PBEsol": 2.09, "LDA": 2.06, "HSE06": 3.6, "dielectric-dependent hybrid": 3.53}], "agreement": {"margin": 0.02, "all methods": {"on_each_member's_sign": {"agree": 4, "disagree": 0}, "on_each_pair's_order": {"agree": 3, "disagree": 2, "too_close_to_tell": 1}}, "PBEsol against r²SCAN+rVV10": {"on_each_member's_sign": {"agree": 4, "disagree": 0}, "on_each_pair's_order": {"agree": 3, "disagree": 1, "too_close_to_tell": 2}, "mean_difference": -0.283, "mean_absolute_difference_as_percent_of_the_mean_size": 12.7, "mean_absolute_difference_in_changes_between_members_as_percent_of_their_mean_size": 56.1}, "LDA against r²SCAN+rVV10": {"on_each_member's_sign": {"agree": 4, "disagree": 0}, "on_each_pair's_order": {"agree": 5, "disagree": 0, "too_close_to_tell": 1}, "mean_difference": -0.502, "mean_absolute_difference_as_percent_of_the_mean_size": 20.3, "mean_absolute_difference_in_changes_between_members_as_percent_of_their_mean_size": 24.8}, "HSE06 against r²SCAN+rVV10": {"on_each_member's_sign": {"agree": 4, "disagree": 0}, "on_each_pair's_order": {"agree": 5, "disagree": 0, "too_close_to_tell": 1}, "mean_difference": 1.07, "mean_absolute_difference_as_percent_of_the_mean_size": 43.3, "mean_absolute_difference_in_changes_between_members_as_percent_of_their_mean_size": 28.2}, "dielectric-dependent hybrid against r²SCAN+rVV10": {"on_each_member's_sign": {"agree": 4, "disagree": 0}, "on_each_pair's_order": {"agree": 5, "disagree": 0, "too_close_to_tell": 1}, "mean_difference": 0.987, "mean_absolute_difference_as_percent_of_the_mean_size": 40.0, "mean_absolute_difference_in_changes_between_members_as_percent_of_their_mean_size": 43.9}}}]}